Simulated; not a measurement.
{"formula": "WO3", "space_group": "P6_3/mcm", "property": "Bader charges", "method": {"name": "r²SCAN, with Bader's analysis of the density", "program": "our DFT code", "known_error": "In our tests on over 100 crystals, our DFT code's and VASP's mean charges of an element differed by 0.01 e in the median, and by about 0.3 e at most, in perchlorates, where our DFT code's match a calculation with all the electrons."}, "notes": ["Sites are numbered by element in the order of the structure's list, and are given only where an element's atoms differ by 0.05 e or more.", "A Bader charge is not an oxidation state: in a salt it's usually smaller, and in an alloy it also counts how the atoms share the space.", "Our own script averages the atoms' charges, and gives any maximum of the density on a bond between two like atoms of a non-metal or metalloid to those atoms.", "The values leave out spin–orbit coupling.", "The remaining notes are on the crystal's structure and ground state.", "The gap in r²SCAN is typically 20 to 30% too narrow, by our tests."], "caution": "The crystal's structure or ground state is in some doubt; see the notes after the results.", "structure": {"cell": {"a": 7.453, "c": 7.498}, "sites": [["W", "6g", 0.464, 0, 0.25], ["O", "6f", 0.5, 0, 0], ["O", "12j", 0.2076, 0.7841, 0.25]], "relaxed_in": "r²SCAN", "starting_structure": "a calculated one from the Materials Project"}, "values": {"mean_charges_e": {"W": 3.19, "O": -1.06}, "charges_of_unlike_sites_e": {"O1": -1.1, "O2": -1.04}, "mean_basin_volumes_Å3": {"W": 8.9, "O": 14.7}}, "ground_state": {"method": "r²SCAN", "program": "our DFT code", "energy_above_hull_meV_per_atom": 15, "magnetic_order": "none"}, "notes_on_the_results": {"notes": ["The basins leave out 12% of the cell, where the density is under 0.001 electrons per bohr³.", "The remaining notes are on the crystal's structure and ground state.", "The crystal lies 15 meV per atom above another structure of this formula, a measured one (COD 2106293) in space group P-1."]}, "run_times": {"this_property": ["Our DFT code, r²SCAN single point with Bader charges (24 atoms, 5×5×5 k-mesh): 31 s on 4 vCPUs (AMD EPYC)."]}}